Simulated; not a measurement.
{"formula": "Y4CoGa3", "space_group": "Pmm2", "property": "magnetocrystalline anisotropy and orbital moments", "method": {"name": "r²SCAN with spin–orbit coupling, in the projected form, by second variation, summed by tetrahedra", "program": "dft", "known_error": "On 20 ferromagnetic metals in our tests, given their measured structures and orders, it had the measured easy direction for 16 and the anisotropy constant within a factor of two for 10, but another order can reverse its sign. r²SCAN has no unique form for spins that can tilt. On 60 random magnets with small cells, in the DFT code but with smearing, older PAW data and coarser k-meshes, the spin–orbit part in its multicollinear form, which we trust less, differed from the projected form's by a median of 21%, and had the other sign for 6. In the projected form, second variation came within 10% of self-consistent runs for 56 of the 58 of those that had both."}, "notes": ["The anisotropy is for 0 K, and includes the dipolar energy. We haven't tested the orbital moments against measurements.", "An element's sites are numbered as they come in the structure.", "The remaining notes are on the crystal's structure and ground state.", "r²SCAN puts the magnetic metals Cr, Fe and Co too low in energy beside many of their compounds, so one that has been made can seem unstable, most of all where that element is among its competing phases.", "r²SCAN can give a metal moments that are too large, or that the real one lacks, and can choose the wrong order."], "structure": {"cell": {"a": 4.121, "b": 4.157, "c": 10.808}, "sites": [["Y", "1a", 0, 0, 0], ["Y", "1b", 0, 0.5, 0.2944], ["Y", "1c", 0.5, 0, 0.5168], ["Y", "1d", 0.5, 0.5, 0.7908], ["Co", "1a", 0, 0, 0.7145], ["Ga", "1b", 0, 0.5, 0.5828], ["Ga", "1c", 0.5, 0, 0.2242], ["Ga", "1d", 0.5, 0.5, 0.0795]], "relaxed_in": "r²SCAN", "starting_structure": "a calculated one from the Alexandria database"}, "values": {"anisotropy_constant_MJ_per_m3": 0.19, "anisotropy_energy_meV_per_magnetic_atom": 0.22, "easy_axis": "c", "direction_is_clear_of_the_k_point_error": true, "spin_magnetisation_T": 0.06, "orbital_moments_μB": {"spins along c": {"Y1": 0.003, "Y2": -0.002, "Y3": -0.004, "Y4": -0.014, "Co": 0.093}, "spins along a": {"Y1": -0.008, "Y2": -0.003, "Y3": -0.006, "Y4": -0.006, "Co": 0.078}}}, "ground_state": {"method": "r²SCAN", "program": "dft", "energy_above_hull_meV_per_atom": 69, "magnetic_order": "ferromagnetic"}, "notes_on_the_results": {"notes": ["Spin–orbit coupling is added to the collinear state by second variation. In r²SCAN the spin moments within atomic spheres are Y3 −0.06, Y4 −0.13, Co 1.61 μB.", "The easiest direction is c. Spins along a cost 0.219 meV per magnetic atom more, and along b, the hardest, 0.223. The barrier between the first two is K = 0.190 MJ/m³, to within about 0.039 from the k-points and how they are summed.", "In meV per magnetic atom, the energy along a less that along c is made of +0.211 from spin–orbit coupling in second variation with smearing, +0.011 from removing the smearing and −0.003 from the dipolar fields between the atoms (without a sample's shape). Half the change in each element's spin–orbit energy is Y +0.095, Co +0.117, Ga −0.005. That splits what two elements cause together equally between them, and would add up to the first part if second order were exact.", "Orbital moments are means over a site's atoms, projected on orthogonalised (Löwdin) atomic orbitals, in second variation, and positive where parallel to the atom's spin.", "The anisotropy field 2|K|/M would be 7.4 T and the hardness 7.55, but no field, magnetic hardness or energy product is given as a value where μ₀M is under 0.2 T.", "The dipolar part is summed over the spin density of the run without spin–orbit coupling. It leaves out each atom's field on itself, taking an atom to be all the points that lie nearest to it.", "In its projected form, r²SCAN sees the spin density only along the direction that is being tested, so a tilt of the spins away from that direction has no exchange field.", "The finest k-mesh has 1,600 points. The directions' energies are summed on it by tetrahedra, which have no smearing but converge more slowly with the k-mesh. The density, the spin and orbital moments and the elements' shares have a Gaussian smearing of 0.1 eV. The PAW data and the cutoff, of 561 eV, are the defaults of the DFT code."]}, "run_times": {"this_property": ["r²SCAN single point (8 atoms, 200 k-points, spin-polarised): 2.5 min on 4 vCPUs (Intel Xeon).", "NumPy and SciPy, dipolar sum over the spin density: 11 s on 4 vCPUs (Intel Xeon).", "r²SCAN single point with force-theorem magnetic anisotropy, continued from the converged state (8 atoms, 200 k-points, 1,600-point k-mesh for the non-self-consistent bands, spin-polarised): 13 min on 4 vCPUs (Intel Xeon).", "Together these used 64 vCPU-minutes."]}}